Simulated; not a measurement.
{"formula": "TlTbSe2", "space_group": "R-3m", "property": "surface energy and band edges", "of": {"face": "(1 0 -1 10)", "termination": "Se, with TlTb at 0.69 Å beneath it as cut"}, "method": {"name": "r²SCAN+rVV10 on a slab, with HSE06 for the band edges that are marked so", "program": "our DFT code", "known_error": "In our tests on ten faces, ionisation energies were on average 0.4 eV off in HSE06 and 0.8 in r²SCAN, and up to 1.1 and 1.7 too low (MgO), and seven faces' affinities 0.3 and 0.4 eV off on average, and up to 0.9 and 1.2; the surface energy is untested."}, "notes": ["The cut breaks 13.6 Tl–Se (3.29 Å) and 3.4 Tb–Se (2.87 Å) bonds per nm², for the two new faces together.", "The band edges leave out the 4f levels of Tb, which may really lie in the gap and set the ionisation energy or the affinity.", "The slab is bare and stoichiometric. A learned potential (PET-OMat) chose its cut and starting positions, from which r²SCAN+rVV10 relaxed it, with its middle held. A reconstruction may have been missed.", "The remaining notes are on the crystal's structure and ground state.", "Tb is calculated as trivalent, with its 4f electrons held in the core, so their moment and levels are left out. Its PAW file is pslibrary's, regenerated with an added f projector that was set by agreement with VASP.", "The gap in r²SCAN+rVV10 is typically 20 to 30% too narrow, by our tests.", "The ground state's values with spin–orbit coupling are our DFT code's without it, plus the changes that VASP finds in r²SCAN, since our DFT code can't add it with our PAW files that hold 4f electrons in the core."], "structure": {"cell": {"a": 4.147, "c": 23.076}, "sites": [["Tl", "3a", 0, 0, 0], ["Tb", "3b", 0, 0, 0.5], ["Se", "6c", 0, 0, 0.2356]], "relaxed_in": "r²SCAN+rVV10", "starting_structure": "a calculated one from the Materials Project", "slab": {"atoms": 40, "thickness_A": 19.4, "surface_cell": {"a": 4.15, "b": 14.23, "gamma": 90.0}}}, "values": {"surface_energy_J_per_m2": 0.51, "ionisation_energy_eV": 4.51, "electron_affinity_eV": 3.1, "ionisation_energy_hse06_eV": 4.58, "electron_affinity_hse06_eV": 2.86, "gap_at_face_eV": 1.41, "tensile_surface_stress_averaged_over_directions_N_per_m": 0.3, "outer_atoms_move_out_from_slab_middle_A": {"Se": -0.08}}, "ground_state": {"method": "r²SCAN+rVV10", "program": "our DFT code", "energy_above_hull_meV_per_atom": 0, "magnetic_order_without_4f_moments": "none"}, "notes_on_the_results": {"notes": ["The values leave out spin–orbit coupling, which takes the crystal's gap from 1.41 to 1.37 eV, and can move both band edges."]}, "run_times": {"this_property": ["The learned potential PET-OMat, first guess at the structure, which DFT may not use (4 atoms): 8 s on 4 vCPUs (AMD EPYC).", "The learned potential PET-OMat, screening and relaxations of candidate slabs, 3 runs (at most 128 atoms): from 28 s (1 face) to 2.4 min (13 faces) on 16 vCPUs (AMD EPYC), summing to 3.5 min.", "Our DFT code, r²SCAN+rVV10 relaxation in a fixed cell, 6 runs (cell with vacuum): from 14 s (16 atoms, 12 k-points, 4 steps) to 41 s (40 atoms, 8 k-points, 6 steps) on 16 vCPUs (AMD EPYC), summing to 2.3 min.", "Our DFT code, r²SCAN+rVV10 single point, 8 runs: from 10 s (4 atoms, 120 k-points) to 38 s (20 atoms, 15 k-points, cell with vacuum) on 4 vCPUs (AMD EPYC), summing to 3.0 min.", "Our DFT code, r²SCAN+rVV10 single point, 4 runs (cell with vacuum): from 15 s (24 atoms, 15 k-points) to 26 s (40 atoms, 10 k-points) on 16 vCPUs (AMD EPYC), summing to 77 s.", "Our DFT code, r²SCAN+rVV10 single point with band energies, 3 runs (cell with vacuum): from 29 s (28 atoms, 15 k-points, bands at 21 k-points) to 55 s (40 atoms, 10 k-points, bands at 21 k-points) on 16 vCPUs (AMD EPYC), summing to 1.9 min.", "Our DFT code, r²SCAN+rVV10 single point with band energies, 2 runs (4 atoms, bands at 1 k-point): 6 s (64 k-points) and 7 s (196 k-points) on 4 vCPUs (AMD EPYC).", "Our DFT code, HSE06 single point with band energies (4 atoms, 196 k-points, bands at 3 k-points): 59 s on 16 vCPUs (AMD EPYC).", "Our DFT code, HSE06 single point, 3 runs (cell with vacuum): from 3.1 min (16 atoms, 6 k-points) to 9.3 min (28 atoms, 3 k-points) on 16 vCPUs (AMD EPYC), summing to 16 min.", "Together these used 7.3 vCPU-hours.", "These runs were for 3 cuts of its faces together."]}}